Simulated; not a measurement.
{"formula": "LaIrZn11", "space_group": "C2/m", "property": "Bader charges", "method": {"name": "r²SCAN, with Bader's analysis of the density", "program": "our DFT code", "known_error": "In our tests on over 100 crystals, our DFT code's and VASP's mean charges of an element differed by 0.01 e in the median, and by about 0.3 e at most, in perchlorates, where our DFT code's match a calculation with all the electrons."}, "notes": ["Sites are numbered by element in the order of the structure's list, and are given only where an element's atoms differ by 0.05 e or more.", "A Bader charge is not an oxidation state: in a salt it's usually smaller, and in an alloy it also counts how the atoms share the space.", "Our own script averages the atoms' charges, and gives any maximum of the density on a bond between two like atoms of a non-metal or metalloid to those atoms.", "Electrons between the atoms, as in an electride, count as an atom's unless the density has a maximum there.", "The values leave out spin–orbit coupling."], "values": {"mean_charges_e": {"La": 1.43, "Ir": -1.25, "Zn": -0.02}, "charges_of_unlike_sites_e": {"Zn1": 0.12, "Zn2": -0.18, "Zn3": -0.03, "Zn4": 0.05}, "mean_basin_volumes_Å3": {"La": 21.6, "Ir": 20.9, "Zn": 14.8}}, "structure": {"cell": {"a": 5.073, "b": 12.752, "c": 6.811, "beta": 111.5}, "sites": [["La", "2a", 0, 0, 0], ["Ir", "2c", 0, 0, 0.5], ["Zn", "2d", 0, 0.5, 0.5], ["Zn", "4e", 0.25, 0.25, 0], ["Zn", "8j", 0.1154, 0.3854, 0.2269], ["Zn", "8j", 0.1597, 0.1765, 0.3591]], "relaxed_in": "r²SCAN", "starting_structure": "a calculated one from the Alexandria database"}, "ground_state": {"method": "r²SCAN", "program": "our DFT code", "energy_above_hull_meV_per_atom": 32, "magnetic_order": "none"}, "run_times": {"this_property": ["Our DFT code, r²SCAN single point with Bader charges (13 atoms, 450 k-points): 25 s on 16 vCPUs (Intel Xeon)."]}}